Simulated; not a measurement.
{"formula": "BaRuF6", "space_group": "P-1", "property": "band gap and magnetic moments under pressure", "method": {"name": "r²SCAN, from cells of slightly less and more volume with the shape and atoms relaxed, at 0 K", "program": "dft", "known_error": "In our tests of r²SCAN on nine mostly stiff crystals without moments, the gap's dE/d ln V was on average 1.0 eV from the measured one and its dE/dP 7 meV per GPa, though a soft crystal's error per GPa can be many times that, and those tests say nothing of a magnet's slopes."}, "notes": ["The remaining notes are on the crystal's structure and ground state.", "r²SCAN can choose the wrong magnetic order, or give one to a crystal that really has none."], "caution": "Some of these results are doubtful; see the notes after them.", "structure": {"cell": {"a": 4.824, "b": 4.858, "c": 5.02, "alpha": 97.83, "beta": 98.12, "gamma": 98.01}, "sites": [["Ba", "1a", 0, 0, 0], ["Ru", "1h", 0.5, 0.5, 0.5], ["F", "2i", 0.1774, 0.272, 0.5731], ["F", "2i", 0.2637, 0.5683, 0.1764], ["F", "2i", 0.429, 0.8266, 0.7348]], "relaxed_in": "r²SCAN", "starting_structure": "a calculated one from the Alexandria database"}, "values": {"gap_slope_with_pressure_meV_per_GPa": -12.3, "gap_slope_with_log_volume_eV": 0.51, "least_direct_gap_slope_with_log_volume_eV": 0.24, "log_moment_slope_with_log_volume": 0.03, "hydrostatic_bulk_modulus_GPa": 41.8}, "ground_state": {"method": "r²SCAN", "program": "dft", "energy_above_hull_meV_per_atom": 0, "band_gap_eV": 0.56, "magnetic_order": "ferromagnetic", "kind_of_order_is_decided_in_this_method": false}, "notes_on_the_results": {"notes": ["With 2% less and more volume (steps of 0.02 in ln V), and the shape and atoms relaxed, in the same magnetic order, the pressure changes by +0.90 and −0.77 GPa, which is a bulk modulus of 41.8 GPa. Each 1% of volume changes a by 0.33%, b by 0.30% and c by 0.41%, and the angles too.", "The r²SCAN gap changes by −10 meV when squeezed and by +10 meV when stretched, so dE/d ln V is 0.51 eV and dE/dP is −12.3 meV per GPa.", "The least direct gap changes by −5 meV when squeezed and by +5 meV when stretched, so its dE/d ln V is 0.24 eV and its dE/dP is −5.8 meV per GPa.", "The integral of the spin density's size, which is 0.26 μB per atom, changes by −0.05% when squeezed and by +0.06% when stretched, so d ln m/d ln V is 0.03. The net moment doesn't change.", "A slope of under 1 eV in the volume is within the method's error, so even its sign is unsure.", "The remaining notes are on the crystal's structure and ground state.", "The crystal's relaxation began in space group R-3 with 8 atoms in the primitive cell, and didn't keep that symmetry.", "The magnetic order is undecided, since the lowest states are too close to rank with confidence.", "Without a U, the gap in r²SCAN of a compound with moments on an open d shell can be several times too narrow.", "The ground state leaves out spin–orbit coupling, which is strong on Ru, and can change or remove the moments, and with them the order and any gap."]}, "run_times": {"this_property": ["r²SCAN relaxation in a fixed cell, 11 runs (8 atoms, 360 k-points, spin-polarised): from 31 s to 61 s (both of those: 4 steps) on 16 vCPUs, summing to 7.4 min.", "r²SCAN single point with band energies, 3 runs (8 atoms, 360 k-points, spin-polarised): from 16 s (bands at 118 k-points) to 19 s (bands at 119 k-points) on 16 vCPUs, summing to 51 s.", "Together these used 2.2 vCPU-hours."]}}